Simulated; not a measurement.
{"formula": "CuCrTeO6", "space_group": "P4_2nm", "property": "dielectric response", "method": {"name": "PBEsol+U (U = 2.8 eV on Cr and 7 eV on Cu) perturbation theory, at 0 K, in its magnetic order", "program": "dft", "known_error": "In our tests of PBEsol on magnetic insulators, nearly all with a U, the electronic permittivity was typically 17% above the measured one (17 crystals, whose mean errors ran from 5 to 40%), and the static one typically 15% off, mostly too high, and at worst by about 43% (19, many measured at room temperature)."}, "notes": ["HSE06, or a U, can also open a gap in a crystal that is really a metal, and an insulator's response then doesn't apply to it.", "The indices and the reflectance, at normal incidence, hold well below the gap and above the vibrations, and the polarisability is by Clausius and Mossotti's relation. A single permittivity is a mean over directions, and the single index and the reflectance follow from the mean electronic permittivity. The principal indices are listed lowest first, and the birefringence is their spread.", "Tensors have x along a and y in the plane of a and b, and a Born tensor is that of the atom at its site's listed position, with a row for each direction of the field. An element's sites are numbered in the structure's order.", "The listed frequencies are harmonic, at Γ and transverse, with each degenerate set given once, and a negative one is imaginary. Stability away from Γ wasn't calculated.", "The remaining notes are on the crystal's structure and ground state.", "r²SCAN binds monovalent Cu in oxides too weakly against divalent Cu and the metal, by about 0.1 eV for each Cu atom in our test against measurement. So it makes Cu₂O unstable against CuO and Cu, though the real one is stable.", "Without a U, r²SCAN can turn an insulating oxide or halide with moments into a metal.", "r²SCAN can give a metal moments that are too large, or that the real one lacks, and can choose the wrong order."], "caution": "Some of these results are doubtful; see the notes after them.", "values": {"static_permittivity": null, "electronic_permittivity": 10.1, "ionic_permittivity": null, "refractive_index": 3.18, "principal_refractive_indices": [3.141, 3.203, 3.203], "birefringence": 0.062, "reflectance_below_the_gap": 0.272, "electronic_polarisability_Å3_per_formula_unit": 16.8, "static_permittivity_tensor": null, "electronic_permittivity_tensor": [[10.3, 0, 0], [0, 10.3, 0], [0, 0, 9.87]], "born_charges_e": [{"site": "Cu", "mean": 2.41, "tensor": [[2.59, -0.21, 0], [-0.21, 2.59, 0], [0, 0, 2.05]]}, {"site": "Cr", "mean": 5.16, "tensor": [[5.4, -1.46, 0], [-1.46, 5.4, 0], [0, 0, 4.67]]}, {"site": "Te", "mean": 6.94, "tensor": [[7.11, 0.38, 0], [0.38, 7.11, 0], [0, 0, 6.59]]}, {"site": "O1", "mean": -2.11, "tensor": [[-1.71, -0.52, 0.1], [-0.52, -1.71, 0.1], [-0.4, -0.4, -2.91]]}, {"site": "O2", "mean": -2.56, "tensor": [[-3.02, -2.01, -0.47], [-2.01, -3.02, -0.47], [-0.27, -0.27, -1.65]]}, {"site": "O3", "mean": -2.58, "tensor": [[-2.82, -1.23, 1.03], [-1.23, -2.82, 1.03], [0.58, 0.58, -2.1]]}], "infrared_active_frequencies_cm-1": [-66, 111, 158, 206, 250, 263, 274, 312, 338, 339, 351, 435, 445, 471, 510, 512, 550, 577, 600, 607, 698, 731], "permittivity_that_each_adds": null, "other_optical_frequencies_cm-1": [102, 173, 187, 231, 259, 299, 309, 390, 401, 503, 547, 604, 614, 692, 743], "highest_polar_longitudinal_frequency_cm-1": 736}, "structure": {"cell": {"a": 4.536, "c": 9.013}, "sites": [["Cu", "2a", 0, 0, 0], ["Cr", "2a", 0, 0, 0.3315], ["Te", "2a", 0, 0, 0.6659], ["O", "4c", 0.191, 0.191, 0.5003], ["O", "4c", 0.1978, 0.1978, 0.827], ["O", "4c", 0.199, 0.199, 0.1691]], "relaxed_in": "r²SCAN", "starting_structure": "a calculated one from the Alexandria database"}, "ground_state": {"method": "r²SCAN", "program": "dft", "energy_above_hull_meV_per_atom": 20, "magnetic_order": "ferrimagnetic"}, "notes_on_the_results": {"notes": ["For one entry of the Born tensor of the site Cr, PBEsol+U, on its own structure, gives 5.40 e and HSE06 gives 2.75 e. So large a difference is rare in our runs, and either calculation's Born charges may be far off, as may any figure that rests on them.", "In r²SCAN the gap is under 0.3 eV, so the crystal was relaxed again in PBEsol+U, with a U of 2.8 eV on Cr and 7 eV on Cu. These results are for that crystal, and the structure that is given is the one from which it began. The new cell is 0.7% larger, and its gap on the k-mesh is 0.33 eV.", "The least direct gap is only 0.32 eV in PBEsol+U, whose gaps are usually too narrow, so the electronic permittivity and the figures that grow with it may be too large. In our tests r²SCAN's ε∞ was 7% above measurement in GaAs, but 29% in Cu₂O, whose band edge has d states.", "The static permittivity is too unsure to count as a result. A vibration at Γ is imaginary, at 66i cm⁻¹, so in PBEsol+U the crystal would distort, unless zero-point motion or heat holds it. The ions' response holds only at a minimum. Moving the atoms along the vibration at 66i cm⁻¹ would lower the space group to Cm or Pc, or further, depending on how its components are combined. From the electrons and the real vibrations alone, the static permittivity would be 36.3 in the plane of a and b and 17.6 along c, with a mean of 30.1. That leaves out a polar vibration that came out imaginary or at zero, so a real crystal's value may be far higher for a field along that vibration's dipole.", "The lowest optical vibration's kinetic energy is 67% O and 24% Te, and the highest one's 99% O.", "By site, the lowest vibration's kinetic energy is 33% O2, 33% O3 and 24% Te.", "The crystal has no gap in r²SCAN, and a separate run found one of 0.92 eV in HSE06. That gap is without spin–orbit coupling, which could narrow or close it.", "With so narrow a gap the electronic permittivity can be far off."]}, "run_times": {"this_property": ["r²SCAN+U single point, 4 runs (18 atoms, spin-polarised): from 12 s (32 k-points, light settings) to 20 s (75 k-points) on 4 vCPUs (Intel Xeon), summing to 64 s.", "r²SCAN+U single point (18 atoms, 486 k-points, spin-polarised): 20 s on 16 vCPUs (AMD EPYC).", "r²SCAN+U search for the lowest filling of the orbitals, 2 runs (18 atoms, 18 k-points, spin-polarised, light settings): 17 to 22 s each on 4 vCPUs (Intel Xeon).", "r²SCAN+U relaxation (18 atoms, 192 k-points, spin-polarised, 6 steps): 40 s on 16 vCPUs (Intel Xeon).", "PBEsol+U single point, 12 runs (18 atoms, spin-polarised): from 8 s (32 k-points, light settings) to 51 s (256 k-points) on 4 vCPUs, summing to 4.5 min.", "PBEsol+U search for the lowest filling of the orbitals, 2 runs (18 atoms, spin-polarised, light settings): 10 s (16 k-points) and 1.7 min (18 k-points) on 4 vCPUs.", "PBEsol+U relaxation (18 atoms, 192 k-points, spin-polarised, 7 steps): 25 s on 16 vCPUs (Intel Xeon).", "PBEsol+U single point with band energies (18 atoms, 192 k-points, bands at 74 k-points, spin-polarised): 11 s on 16 vCPUs (AMD EPYC).", "PBEsol+U single point with band energies (18 atoms, 192 k-points, bands at 13 k-points, spin-polarised): 39 s on 4 vCPUs (Intel Xeon).", "PBEsol+U DFPT Γ-point phonons, permittivity and Born charges with their ground state (18 atoms, 192 k-points, further k-points of its own for the field's response, spin-polarised): 3.6 min on 16 vCPUs (AMD EPYC).", "Together these used 2.0 vCPU-hours."]}}